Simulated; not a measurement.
{"formula": "Ba2Ge5N8", "space_group": "Pmn2_1", "property": "Seebeck coefficient against doping and temperature", "of": {"carriers": "electrons"}, "method": {"name": "Boltzmann equation at a constant relaxation time, on HSE06's bands with spin–orbit coupling, as our own script fitted them to its levels and r²SCAN's", "program": "The DFT code and BoltzTraP2 26.3.1", "known_error": "In our only tests with gaps over 1 eV in r²SCAN, on three oxides and TiCoSb, whose gaps reach 2.2 eV, it fell short of all 14 measured coefficients, typically by a third. Our checks add no k-points between the lines that a note describes, so a value can occasionally be off by several times what they show, above all where many bands cross near an edge, as in a supercell."}, "notes": ["Each mass is that of one parabolic band with as many electrons and the same conductivity or Seebeck coefficient.", "The values without an axis are for grains of all orientations side by side.", "While one sign of carrier conducts, the coefficient depends on how the relaxation time changes with energy, and not on its length. The second set of values has scattering in proportion to the density of states, which in doped crystals missed measurements by more, nearly always falling short, and sometimes had the wrong sign.", "Doping only moves the Fermi level in the static crystal's bands, which is crude at 10²¹ per cm³. Phonon drag and polarons are left out, and whether the crystal can be so doped or so heated isn't calculated.", "The remaining notes are on the crystal's structure and ground state.", "The gap in r²SCAN is typically 20 to 30% too narrow, by our tests."], "caution": "Some of these results are doubtful; see the notes after them.", "structure": {"cell": {"a": 6.069, "b": 7.225, "c": 9.898}, "sites": [["Ba", "2a", 0, 0.1204, 0], ["Ba", "2a", 0, 0.1376, 0.3655], ["Ge", "2a", 0, 0.5821, 0.907], ["Ge", "2a", 0, 0.6001, 0.4687], ["Ge", "2a", 0, 0.9463, 0.6901], ["Ge", "4b", 0.2472, 0.6671, 0.1862], ["N", "2a", 0, 0.4135, 0.5964], ["N", "2a", 0, 0.5679, 0.0975], ["N", "2a", 0, 0.8162, 0.8509], ["N", "2a", 0, 0.8343, 0.5243], ["N", "4b", 0.2464, 0.9156, 0.1975], ["N", "4b", 0.2479, 0.5538, 0.358]], "relaxed_in": "r²SCAN", "starting_structure": "a guess, made by putting other elements into another crystal's structure, and relaxing or resizing it with learned potentials"}, "values": {"net_doping_per_cm3": [1e+18, 1e+19, 1e+20, 1e+21], "seebeck_coefficient_microvolt_per_K": {"300 K": [-336, -154, -43, null], "600 K": [-427, -235, -84, null], "900 K": [-484, -289, -124, null]}, "seebeck_coefficient_with_scattering_by_density_of_states_microvolt_per_K": {"300 K": [-290, null, -20, null], "600 K": [-376, -186, -43, null], "900 K": [-426, -232, -64, null]}, "seebeck_coefficient_by_axis_microvolt_per_K": {"a": {"300 K": [-337, -155, -44, null], "600 K": [-428, -236, -87, null], "900 K": [-487, -292, -129, null]}, "b": {"300 K": [-335, -153, -39, null], "600 K": [-423, -231, -73, null], "900 K": [-473, -277, -102, null]}, "c": {"300 K": [-336, -155, -44, null], "600 K": [-428, -236, -87, null], "900 K": [-488, -294, -132, null]}}, "conductivity_over_relaxation_time_1e18_per_ohm_m_s": {"300 K": [0.094, 0.93, 8.1, null], "600 K": [0.09, 0.88, 7.9, null], "900 K": [0.084, 0.83, 7.4, null]}, "conductivity_over_relaxation_time_by_axis_1e18_per_ohm_m_s": {"a": {"300 K": [0.1, 1.0, 9.0, null], "600 K": [0.098, 0.97, 8.8, null], "900 K": [0.093, 0.92, 8.4, null]}, "b": {"300 K": [0.074, 0.72, 6.0, null], "600 K": [0.069, 0.68, 5.7, null], "900 K": [0.063, 0.61, 5.1, null]}, "c": {"300 K": [0.11, 1.0, 9.4, null], "600 K": [0.1, 1.0, 9.2, null], "900 K": [0.097, 0.96, 8.8, null]}}, "fermi_level_above_the_conduction_band_bottom_eV": {"300 K": [-0.03, 0.04, 0.24, null], "600 K": [-0.13, 0.0, 0.23, null], "900 K": [-0.24, -0.05, 0.21, null]}, "conductivity_mass_in_electron_masses": {"300 K": [0.3, 0.3, 0.35, null], "600 K": [0.31, 0.32, 0.36, null], "900 K": [0.33, 0.34, 0.38, null]}, "seebeck_mass_in_electron_masses": {"300 K": [0.29, 0.3, 0.31, null], "600 K": [0.3, 0.3, 0.32, null], "900 K": [0.31, 0.31, 0.34, null]}, "highest_power_factor_over_relaxation_time_1e10_W_per_m_K2_s": {"300 K": null, "600 K": 6.1, "900 K": 14}, "doping_at_that_power_factor_per_cm3": {"300 K": null, "600 K": 4e+19, "900 K": 5e+20}, "seebeck_coefficient_at_that_power_factor_microvolt_per_K": {"300 K": null, "600 K": -137, "900 K": -77}, "with_a_coefficient_of_at_least_100_microvolt_per_K": {"highest_power_factor_over_relaxation_time_1e10_W_per_m_K2_s": {"900 K": 11}, "doping_at_that_power_factor_per_cm3": {"900 K": 2e+20}, "seebeck_coefficient_at_that_power_factor_microvolt_per_K": {"900 K": -100}}, "gap_of_these_bands_eV": 3.39}, "ground_state": {"method": "r²SCAN", "program": "dft", "energy_above_hull_meV_per_atom": 0, "magnetic_order": "none"}, "notes_on_the_results": {"notes": ["The bands are r²SCAN's, corrected by a fit to HSE06's own levels at 36 k-points. Near the edges the fit misses a point that is left out of it by about 2 meV, on average.", "The bands have a gap of 3.39 eV, against a gap of 2.55 eV in r²SCAN with spin–orbit coupling.", "Within 0.3 eV of their bottom, the conduction bands have minima at Γ (one valley).", "The sums count the calculated bands' states within 1.2 eV of the band edges, with BoltzTraP2's limit on the Fermi function's argument (fd._FD_XMAX) set to 60. For the second set, our script finds the mean squared velocity at each energy in bins of 0.005 meV, on up to eight randomly shifted k-meshes.", "BoltzTraP2 interpolated the bands from 337 k-points that symmetry leaves distinct, and misses further points near the edges by about 1 meV. The crystal's lattice planes lie up to 9.9 Å apart, so each k-point near a band edge was put on a line of 12 across the zone, at right angles to those planes. As a check, the sums were repeated with lines of half as many, and with a Fourier series that is smoother from one line to the next, each time with other random shifts. That changes the given tables of Seebeck coefficients and conductivities by 5% or less, with a coefficient's size taken as at least 86 μV/K and at most 500. Any that it changes by over 5%, or doesn't give, is null, as is an axis's coefficient wherever its conductivity is. So is any mass or power factor that rests on one, or itself changes by over 10%, or whose best doping isn't settled.", "A Seebeck coefficient is also null where the Fermi level would lie over 0.5 eV beyond the gap, which wasn't calculated.", "The highest power factor is sought among the dopings of 10¹⁷ to 10²¹ per cm³ that give the coefficient the carriers' own sign, and leave the Fermi level within 0.5 eV of the gap. At 900 K it is still rising at one of those limits. At 900 K its coefficient is under 100 μV/K in size, so the carriers' own conduction of heat would leave a poor thermoelectric."]}, "run_times": {"this_property": ["r²SCAN+SOC single point with band energies, 7 runs (30 atoms, 24 k-points): from 41 s (bands at 6 k-points) to 2.8 min (bands at 53 k-points) on 16 vCPUs, summing to 10 min.", "Gaussian-process model of a hybrid's correction to the bands, 3 runs: 2 to 3 s each on 4 vCPUs (Intel Xeon), summing to 7 s.", "HSE06+SOC single point with band energies, 5 runs (30 atoms, 12 k-points, bands at 6 k-points, light settings): 2.9 to 5.5 min each on 32 vCPUs, summing to 22 min.", "r²SCAN+SOC single point with band energies, 2 runs (30 atoms, 24 k-points): 4.2 min (bands at 55 k-points) and 6.4 min (bands at 56 k-points) on 16 vCPUs (Intel Xeon).", "BoltzTraP2, band interpolation and Boltzmann transport, 3 runs (30 atoms, 32 bands): from 40 s to 46 s (both of those: 337 irreducible k-points) on 4 vCPUs (Intel Xeon), summing to 2.2 min.", "BoltzTraP2, band interpolation and search for valleys (30 atoms, 32 bands, 232 irreducible k-points): 4 s on 4 vCPUs (Intel Xeon).", "Together these used 17 vCPU-hours."]}}